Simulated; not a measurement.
{"formula": "PbCl2", "space_group": "Pnma", "property": "the gap and the moments in a hybrid functional", "method": {"name": "a hybrid functional, starting from the crystal as relaxed in r²SCAN+rVV10", "program": "dft", "settings": {"hybrid": "PBE0"}, "run_in": "PBE0", "as_run": ["The DFT code calculated the crystal as relaxed in r²SCAN+rVV10, with no atom moved, in PBE0, which has 25% exact exchange at every range, with the rest of exchange and correlation from PBE."], "in_general": "Bands and any moments are made self-consistent in the hybrid from the ground state's magnetic order, with atoms held and without spin–orbit coupling. The less a crystal screens, the more exact exchange it needs. In our tests against 125 nonmagnetic solids' measured gaps, HSE06 was mostly nearer where PBE0 gave under 5 eV, which averaged 0.5 too wide. PBE0 was nearer above. Beyond 6.5 eV both fell short. The DFT code gives the levels and the moments, and our own scripts find the band edges among them.", "caveats": ["Spin–orbit coupling, which is left out, may narrow this gap. In our tests on 186 insulators with lead, pooled over methods from PBE and r²SCAN to hybrids and G₀W₀, it took 0.3 eV off the gap in the median, and up to 1.4."]}, "notes": ["The DFT code calculated the crystal as relaxed in r²SCAN+rVV10, with no atom moved, in PBE0, which has 25% exact exchange at every range, with the rest of exchange and correlation from PBE."], "values": {"band_gap_by_PBE0_in_eV": 5.5}, "structure": {"cell": {"a": 7.565, "b": 4.52, "c": 9.05}, "sites": [["Pb", "4c", 0.2382, 0.25, 0.0966], ["Cl", "4c", 0.0208, 0.25, 0.8382], ["Cl", "4c", 0.1422, 0.25, 0.4247]], "relaxed_in": "r²SCAN+rVV10", "starting_structure": "a measured one from the Crystallography Open Database"}, "notes_on_the_results": {"notes": ["Band gap (PBE0): 5.50 eV, indirect, from the zone-boundary point k = (0, 0.5, 0) to a point near k = (0.36, 0.26, 0.02). The least direct gap is 5.66 eV, at a point near k = (0.33, 0.31, 0). Spin–orbit coupling, which is left out, may narrow this gap. In our tests on 186 insulators with lead, pooled over methods from PBE and r²SCAN to hybrids and G₀W₀, it took 0.3 eV off the gap in the median, and up to 1.4. r²SCAN+rVV10's own gap is 4.25 eV, and its least direct gap is 4.38 eV. Here k is in the reciprocal axes of the conventional cell."]}, "run_times": {"this_calculation": ["PBE0 single point with band energies (12 atoms, 16 k-points, bands at 9 k-points): 1.9 min on 16 vCPUs (AMD EPYC)."]}}